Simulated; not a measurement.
{"formula": "Sr3Au2Zn2P4", "space_group": "P-3m1", "property": "Mössbauer parameters", "of": {"nucleus": "197Au"}, "method": {"name": "r²SCAN", "program": "dft", "known_error": "Those of linear gold(I) were 11 to 38% too small, and those of square-planar gold(III) up to 1.9 mm/s off, most of all where the measured one is near zero."}, "notes": ["Spin–orbit coupling is left out, which can move the gradients at and beside Au. In our tests it moved some heavy elements' by next to nothing, and Bi's in Bi₂Se₃ by over half.", "The line was fitted to shifts from −1.47 to +2.45 mm/s, so one outside that range may be further off."], "caution": "The crystal's structure or ground state is in some doubt; see the notes after the results.", "values": {"sites": {"Au": {"isomer_shift_mm_per_s": null, "quadrupole_splitting_mm_per_s": 6.34, "Vzz_1e21_V_per_m2": 59.7, "asymmetry": 0, "Vzz_axis": "along c"}}}, "structure": {"cell": {"a": 4.255, "c": 15.543}, "sites": [["Sr", "1a", 0, 0, 0], ["Sr", "2c", 0, 0, 0.2773], ["Au", "2d", "1/3", "2/3", 0.1388], ["Zn", "2d", "1/3", "2/3", 0.5582], ["P", "2d", "1/3", "2/3", 0.3996], ["P", "2d", "1/3", "2/3", 0.8613]], "relaxed_in": "r²SCAN", "starting_structure": "a calculated one, made by putting other elements into a structure from the Materials Project or the Crystallography Open Database and relaxing it with the learned potential PET-OMat"}, "ground_state": {"method": "r²SCAN", "program": "dft", "energy_above_hull_meV_per_atom": 21, "magnetic_order": "none"}, "notes_on_the_results": {"notes": ["The parameters are for atoms at rest. Velocities are for the γ ray of 77.3 keV. The splitting has the sign of eQVzz, for the ground level's tabulated quadrupole moment Q of +547 mb (Stone, IAEA, INDC(NDS)-0833, 2021).", "At Au the isomer shift comes out as +3.65 mm/s.", "By Löwdin's projections in the DFT code, Au's d orbitals hold 9.60 electrons, and dxy + dx²−y² − (dxz + dyz)/2 − dz² is −0.04, with z along the axis of Vzz. These counts move charge from anions to cations, so they compare only between sites with like neighbours, and to about 0.03 electron. A positive imbalance makes Vzz more positive, but uneven p orbitals, which aren't counted, often outweigh it.", "The isomer shift is against a source in Pt, from the density at the nucleus by a straight line that is fitted to the measured shifts of 12 sites. It misses those by nearly a fifth of their range, so the shift isn't given as a value.", "The remaining notes are on the crystal's structure and ground state.", "The ground state's bands, in r²SCAN, touch or overlap only slightly, and that functional can close a real gap."]}, "run_times": {"this_property": ["r²SCAN single point with electric field gradients (11 atoms, 900 k-points): 70 s on 4 vCPUs (Intel Xeon).", "r²SCAN single point with electric field gradients on a coarser k-mesh as a check (11 atoms, 450 k-points): 24 s on 4 vCPUs (Intel Xeon).", "r²SCAN single point (11 atoms, 450 k-points): 30 s on 4 vCPUs (AMD EPYC).", "Together these used 8.3 vCPU-minutes."]}}